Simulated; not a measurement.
{"formula": "PtCu5Zn6", "space_group": "Immm", "property": "relaxed structure and formation energy", "method": {"name": "r²SCAN", "program": "dft", "known_error": "On alloys and other crystals with few anions or none in our tests, it missed measured formation enthalpies by 0.05 eV per atom and volumes by 1.5% on average. Its competing phases and elements may have used any of our builds. Put on one zero, their energies agreed within 0.13 meV per atom in nine of ten, but about one magnetic run in fifty ended in another state."}, "notes": ["The values with spin–orbit coupling rest on a further run, with no atom moved. All the others leave it out.", "The hull is built from a list of measured and predicted phases of these elements, in the same method. Most of those were relaxed by a learned potential and then loosely by DFT, which in a few left the potential's cell as it was.", "In our tests the cohesive energies of 22 transition metals missed by 0.4 eV per atom on average, and a compound carries its elements' errors in proportion.", "The states at the Fermi level are averaged over about 0.1 eV.", "A label such as Cu1 counts that element's sites, in the structure's order.", "The formation energy is relative to fcc Pt, fcc Cu and hcp Zn.", "Our list of phases has no other structure of this formula, so none was compared."], "values": {"formation_energy_eV_per_atom": -0.195, "energy_above_hull_meV_per_atom": 14, "cohesive_energy_eV_per_atom": 3.03, "band_gap_eV": 0.0, "states_at_fermi_level_per_eV_per_atom": 0.26, "unenhanced_sommerfeld_coefficient_mJ_per_K2_per_mol_of_atoms": 0.6, "density_g_per_cm3": 9.79, "volume_Å3_per_atom": 12.8, "magnetic_order": "none", "formation_energy_with_spin_orbit_eV_per_atom": -0.189, "band_gap_with_spin_orbit_eV": 0.0, "states_at_fermi_level_with_spin_orbit_per_eV_per_atom": 0.26, "dimensions_of_bonding": 3, "is_polar": false, "nearest_neighbours_Å": {"Cu–Zn": 2.52, "Pt–Zn": 2.61}, "neighbours": {"Pt": "8 Zn at 2.61 Å and 4 Cu at 2.80 Å [cuboctahedron]", "Cu1": "8 Zn (4 at 2.52 and 4 at 2.56 Å) and 4 Cu at 2.83 Å [cuboctahedron]", "Cu2": "8 Zn (6 at 2.54 and 2 at 2.56 Å) and 4 Cu (2 at 2.75 and 2 at 2.83 Å) [cuboctahedron]", "Cu3": "8 Zn (2 at 2.53, 4 at 2.59 and 2 at 2.62 Å), 2 Cu at 2.75 Å and 2 Pt at 2.80 Å [cuboctahedron]", "Zn1": "6 Cu (2 at 2.52, 2 at 2.56 and 2 at 2.62 Å), 2 Pt at 2.61 Å and 4 Zn at 2.81 Å", "Zn2": "7 Cu at 2.53 to 2.59 Å, 1 Pt at 2.61 Å and 4 Zn (2 at 2.77 and 2 at 2.81 Å)"}, "shortest_distances_of_other_pairs_Å": {"Pt–Pt": 3.94}, "lowest_mixture_of_other_formulas": [{"formula": "Cu3Zn", "space_group": "Pm-3m", "share_of_atoms": 0.439, "formation_energy_eV_per_atom": -0.076, "structure_is_by_analogy": true}, {"formula": "PtZn3", "space_group": "I4/mmm", "share_of_atoms": 0.333, "formation_energy_eV_per_atom": -0.441, "structure_is_from": "the Materials Project"}, {"formula": "Cu5Zn8", "space_group": "I-43m", "share_of_atoms": 0.228, "formation_energy_eV_per_atom": -0.126, "structure_is_from": "the Materials Project"}], "energy_above_that_mixture_meV_per_atom": 14}, "structure": {"cell": {"a": 3.944, "b": 6.559, "c": 11.874}, "sites": [["Pt", "2a", 0, 0, 0], ["Cu", "2d", 0.5, 0, 0.5], ["Cu", "4i", 0, 0, 0.3294], ["Cu", "4j", 0.5, 0, 0.1676], ["Zn", "4h", 0, 0.2397, 0.5], ["Zn", "8l", 0, 0.2552, 0.1682]], "relaxed_in": "r²SCAN", "before_relaxation": {"source": "a calculated one from the Alexandria database", "space_group": "Immm", "cell": {"a": 3.875, "b": 7.081, "c": 11.716}, "sites": [["Pt", "2a", 0, 0, 0], ["Cu", "2d", 0.5, 0, 0.5], ["Cu", "4i", 0, 0, 0.3315], ["Cu", "4j", 0.5, 0, 0.1703], ["Zn", "4h", 0, 0.2451, 0.5], ["Zn", "8l", 0, 0.252, 0.1678]]}}, "notes_on_the_results": {"notes": ["DFT reaches this structure both by itself and after a learned potential has taken the relaxation's first steps. No distortion of lower symmetry was looked for, except any that an order of spins or orbitals brings, so the crystal may be unstable against one.", "No lower state came from starting with parallel spins."]}, "run_times": {"relaxation_and_ground_state": ["The learned potential PET-MAD, first guess at the structure, which DFT may not use (12 atoms): 11 s on 4 vCPUs (AMD EPYC).", "r²SCAN single point, 6 runs (12 atoms): from 13 s (72 k-points, spin-polarised) to 31 s (540 k-points) on 4 vCPUs (AMD EPYC), summing to 2.1 min.", "r²SCAN relaxation, 2 runs (12 atoms): 17 s (240 k-points, 6 steps) and 17 s (540 k-points, 5 steps) on 16 vCPUs (AMD EPYC).", "r²SCAN relaxation, 2 runs (12 atoms, 96 k-points): 15 s (2 steps) and 18 s (6 steps) on 4 vCPUs (AMD EPYC).", "r²SCAN single point with band energies (12 atoms, 300 k-points, bands at 249 k-points): 17 s on 16 vCPUs (AMD EPYC).", "r²SCAN single point with density of states (12 atoms, 135 k-points, 1,080-point k-mesh for the density of states): 12 s on 16 vCPUs (AMD EPYC).", "r²SCAN+SOC single point with density of states (12 atoms, 135 k-points, 1,080-point k-mesh for the density of states): 40 s on 16 vCPUs (AMD EPYC).", "Together these used 39 vCPU-minutes."]}}